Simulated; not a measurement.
{"series": "Exchange of hydroxide, oxide or water for C₆H₆O, to give Ti(IV) with 1 × phenolate, at a net charge of q", "what_changes": "the net charge q, by protons", "about": "These values are gathered from the members' own records, and the series may have further members that aren't given here. A pair of members is compared in the methods that have both. The methods disagree on it if two put it in opposite orders, each by more than any stated margin, and it's otherwise too close to tell if one is within that margin. Signs are counted likewise. A percentage is null where the mean size is within the margin. Agreement between methods doesn't show that they're right.", "quantities": [{"quantity": "log₁₀ K of exchange, with 12 outer waters", "methods_and_checks": ["Single points in def2-TZVPD and SMD water, with any CCSD(T) in a local approximation (DLPNO) and near its basis limit, on B3LYP-D4's structures and vibrations of the lowest forms that a learned potential proposed, at 25 °C. Any CCSD(T) has ωB97M-V's outer waters. All methods share their arrangements, which scatter by about 6 kJ/mol a solute, so small differences between members may be chance. We found too few measured constants of this sort to check it. As a rough guide, this is the check of our binding constants. Against 553 binding constants that were measured, or follow from measured constants, ωB97M-V's values with 12 outer waters were 2.5 powers of ten off on average (50% of their mean size), with a mean error of +1.8.", "The local approximation can err more for a metal's oxo ions than for other species. On seven such reactions it was within 0.04 eV of canonical CCSD(T) for four, and off by 1.0, 2.2 and 2.3 powers of ten for the rest, the last being for HMnO₄'s pKa with no outer waters, which it puts at −2.0 against the canonical −4.3 (about 50% off)."], "members": [{"member": "q = +2", "note": "[TiO(H₂O)₅]²⁺ + C₆H₆O ⇌ [Ti(C₆H₅O)(OH)(H₂O)₄]²⁺ + H₂O.", "ωB97M-V": 3.4, "PBE0-D3(BJ)": 2.9, "r²SCAN-D4": 5.0}, {"member": "q = 0", "note": "[Ti(OH)₄(H₂O)₂] + C₆H₆O ⇌ [Ti(C₆H₅O)(OH)₃(H₂O)] + 2 H₂O.", "ωB97M-V": 3.4, "PBE0-D3(BJ)": 4.4, "r²SCAN-D4": 3.3, "CCSD(T)": 4.4}, {"member": "q = −2", "note": "[TiO(OH)₄]²⁻ + C₆H₆O ⇌ [TiO(C₆H₅O)(OH)₃]²⁻ + H₂O.", "ωB97M-V": 1.4, "r²SCAN-D4": 1.6, "CCSD(T)": 2.1}]}, {"quantity": "log₁₀ K of exchange, with no outer waters", "methods_and_checks": ["Single points in def2-TZVPD and SMD water, with any CCSD(T) in a local approximation (DLPNO) and near its basis limit, on B3LYP-D4's structures and vibrations of the lowest forms that a learned potential proposed, at 25 °C. Each species' form was chosen by ωB97M-V, allowing for outer waters, and so needn't be its lowest without them, or in another method. We found too few measured constants of this sort to check it. As a rough guide, this is the check of our binding constants. Against 553 binding constants that were measured, or follow from measured constants, ωB97M-V's values with no outer waters were 9.3 powers of ten off on average (185% of their mean size), with a mean error of +9.3.", "The local approximation can err more for a metal's oxo ions than for other species. On seven such reactions it was within 0.04 eV of canonical CCSD(T) for four, and off by 1.0, 2.2 and 2.3 powers of ten for the rest, the last being for HMnO₄'s pKa with no outer waters, which it puts at −2.0 against the canonical −4.3 (about 50% off)."], "members": [{"member": "q = +2", "note": "[TiO(H₂O)₅]²⁺ + C₆H₆O ⇌ [Ti(C₆H₅O)(OH)(H₂O)₄]²⁺ + H₂O.", "ωB97M-V": -3.4, "PBE0-D3(BJ)": -1.1, "r²SCAN-D4": 0.0, "LC-ωPBE-D3(BJ)": -3.8}, {"member": "q = 0", "note": "[Ti(OH)₄(H₂O)₂] + C₆H₆O ⇌ [Ti(C₆H₅O)(OH)₃(H₂O)] + 2 H₂O.", "ωB97M-V": 1.8, "PBE0-D3(BJ)": 3.3, "r²SCAN-D4": 1.9, "LC-ωPBE-D3(BJ)": 3.0, "CCSD(T)": 2.8}, {"member": "q = −2", "note": "[TiO(OH)₄]²⁻ + C₆H₆O ⇌ [TiO(C₆H₅O)(OH)₃]²⁻ + H₂O.", "ωB97M-V": 2.6, "PBE0-D3(BJ)": 3.2, "r²SCAN-D4": 3.3, "LC-ωPBE-D3(BJ)": 2.9, "CCSD(T)": 3.3}]}, {"quantity": "the product's shortest bond from the centre to that ligand, in Å", "methods_and_checks": ["B3LYP-D4 in C-PCM water, with no outer waters. Each species' form was chosen by ωB97M-V, allowing for outer waters, and so needn't be its lowest without them, or in another method."], "members": [{"member": "q = +2", "note": "In [Ti(C₆H₅O)(OH)(H₂O)₄]²⁺.", "B3LYP-D4": 1.763}, {"member": "q = 0", "note": "In [Ti(C₆H₅O)(OH)₃(H₂O)].", "B3LYP-D4": 1.846}, {"member": "q = −2", "note": "In [TiO(C₆H₅O)(OH)₃]²⁻.", "B3LYP-D4": 2.033}]}]}